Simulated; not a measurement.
{"formula": "Sc6TiRh5", "space_group": "Cmmm", "property": "orbital make-up of the electronic states", "method": {"name": "r²SCAN, with Löwdin's projections of the states", "program": "our DFT code", "known_error": "In our tests on 61 crystals, our DFT code and VASP agreed within 0.05 eV on a centre and 1 point on a share nine times in ten, but another choice of orbitals often changes a share by 10 to 60% of itself, and typically moves a centre by 0.1 eV, or by 0.3 for an early metal's d and 0.7 for a metal's p."}, "notes": ["Our DFT code projects the states on free atoms' orbitals, made orthogonal by Löwdin's method, and our own script averages over energy, so counts and shares are approximate.", "A shell's centre is the mean energy of the middle 80% of its filled states, over all its element's atoms, and its marks are the means around their 10% and 90% points. Its count includes its share of the bonds, so a formally empty shell has one too.", "Energies are from the Fermi level, and states are counted down to −12 eV, or −17 for Sc 3d and Ti 3d. A shell may have gaps between its marks, so its centre is a mean and needn't be a level. Weight in a distant band can pull a mark far out, and the centre too.", "Densities of states are of both spins, and are converged to about 5%, except beside narrow peaks and in dips. Those at the Fermi level are averaged over about 0.1 eV, so beside a steep edge they take in its tail.", "The rest of the states lies in shells that aren't named, such as most elements' outer s, or in no orbital, as between the atoms. Most metals' empty p shells aren't projected on, so their neighbours' counts and shares take in part of that weight.", "The d shell of Sc is wide enough to take in part of the neighbours' states, so its weight in the filled states and at the Fermi level can be too high.", "The remaining notes are on the crystal's structure and ground state.", "r²SCAN can give a metal moments that are too large, or that the real one lacks, and can choose the wrong order."], "values": {"filled_shells": {"Sc 3d": {"electrons_per_atom": 1.8, "centre_eV": -2.16, "lower_mark_eV": -3.8, "upper_mark_eV": -0.3}, "Ti 3d": {"electrons_per_atom": 3.0, "centre_eV": -0.96, "lower_mark_eV": -3.0, "upper_mark_eV": -0.3}, "Rh 4d": {"electrons_per_atom": 8.4, "centre_eV": -2.7, "lower_mark_eV": -3.8, "upper_mark_eV": -1.6}}, "states_at_the_fermi_level_per_eV_per_atom": 0.37, "mean_states_per_eV_per_atom_in_ranges_from_the_fermi_level": {"−1.5 to 0 eV": 0.6, "−0.3 to 0 eV": 0.59, "0 to 0.3 eV": 0.38, "0 to 1.5 eV": 0.73}, "shares_at_the_fermi_level_percent": {"Sc 3d": 40, "Rh 4d": 20, "Ti 3d": 11, "the rest": 30}, "states_at_the_fermi_level_per_eV_per_atom_of_its_element": {"Sc 3d": 0.3, "Ti 3d": 0.47, "Rh 4d": 0.18}}, "structure": {"cell": {"a": 4.546, "b": 13.682, "c": 6.605}, "sites": [["Sc", "4k", 0, 0, 0.2633], ["Sc", "8n", 0, 0.33, 0.2536], ["Ti", "2b", 0.5, 0, 0], ["Rh", "2c", 0.5, 0, 0.5], ["Rh", "4i", 0, 0.1618, 0], ["Rh", "4j", 0, 0.1685, 0.5]], "relaxed_in": "r²SCAN", "starting_structure": "a calculated one from the Alexandria database"}, "ground_state": {"method": "r²SCAN", "program": "our DFT code", "energy_above_hull_meV_per_atom": 66, "magnetic_order": "antiferromagnetic"}, "notes_on_the_results": {"notes": ["Within 1.5 eV of the Fermi level the density of states, per eV and atom and averaged over about 0.1 eV, is highest (1.23) at +1.25 eV. Within 1.5 eV of the Fermi level it is lowest (0.33) at +0.10 eV."]}, "run_times": {"this_property": ["Our DFT code, r²SCAN single point with density of states (24 atoms, 8×8×8 k-mesh, 15×15×15 k-mesh for the density of states, spin-polarised): 5.2 min on 16 vCPUs (AMD EPYC)."]}}